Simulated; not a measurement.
{"formula": "CaMg6Ag6", "space_group": "Immm", "property": "orbital make-up of the electronic states", "method": {"name": "r²SCAN, with Löwdin's projections of the states", "program": "our DFT code", "known_error": "In our tests on 61 crystals, our DFT code and VASP agreed within 0.05 eV on a centre and 1 point on a share nine times in ten, but another choice of orbitals often changes a share by 10 to 60% of itself, and typically moves a centre by 0.1 eV, or by 0.3 for an early metal's d and 0.7 for a metal's p."}, "notes": ["Our DFT code projects the states on free atoms' orbitals, made orthogonal by Löwdin's method, and our own script averages over energy, so counts and shares are approximate.", "A shell's centre is the mean energy of the middle 80% of its filled states, over all its element's atoms, and its marks are the means around their 10% and 90% points. Its count includes its share of the bonds, so a formally empty shell has one too.", "Energies are from the Fermi level, and states are counted down to −12 eV. A shell may have gaps between its marks, so its centre is a mean and needn't be a level. Weight in a distant band can pull a mark far out, and the centre too.", "Densities of states are of both spins, and are converged to about 5%, except beside narrow peaks and in dips. Those at the Fermi level are averaged over about 0.1 eV, so beside a steep edge they take in its tail.", "The empty d shell of Ca is projected on for the shares, and not for the counts.", "The d shell of Ca is wide enough to take in part of the neighbours' states, so its weight at the Fermi level can be too high."], "caution": "Some of these results are doubtful; see the notes after them.", "structure": {"cell": {"a": 5.599, "b": 9.525, "c": 9.819}, "sites": [["Ca", "2a", 0, 0, 0], ["Mg", "4g", 0, 0.3428, 0], ["Mg", "4i", 0, 0, 0.3485], ["Mg", "4j", 0.5, 0, 0.1956], ["Ag", "4h", 0, 0.2742, 0.5], ["Ag", "8k", 0.25, 0.25, 0.25]], "relaxed_in": "r²SCAN", "starting_structure": "a calculated one from the Alexandria database"}, "values": {"filled_shells": {"Ag 4d": {"electrons_per_atom": 9.9, "centre_eV": -5.17, "lower_mark_eV": -6.1, "upper_mark_eV": -4.2}}, "states_at_the_fermi_level_per_eV_per_atom": 0.4, "mean_states_per_eV_per_atom_in_ranges_from_the_fermi_level": {"−1.5 to 0 eV": 0.35, "−0.3 to 0 eV": 0.42, "0 to 0.3 eV": 0.37, "0 to 1.5 eV": 0.35}, "shares_at_the_fermi_level_percent": {"Ca 3d": 13, "Ag 4d": 4, "the rest": 83}, "states_at_the_fermi_level_per_eV_per_atom_of_its_element": {"Ca 3d": 0.67, "Ag 4d": 0.033}}, "ground_state": {"method": "r²SCAN", "program": "our DFT code", "energy_above_hull_meV_per_atom": 49, "magnetic_order": "none"}, "notes_on_the_results": {"notes": ["Within 1.5 eV of the Fermi level the density of states, per eV and atom and averaged over about 0.1 eV, is highest (0.46) at +0.80 eV. Within 1.5 eV of the Fermi level it is lowest (0.24) at +1.40 eV.", "The rest of the states lies in shells that aren't named, such as most elements' outer s, or in no orbital, as between the atoms. At the Fermi level it is so large that the named shells are a poor description. Most metals' empty p shells aren't projected on, so their neighbours' counts and shares take in part of that weight."]}, "run_times": {"this_property": ["Our DFT code, r²SCAN single point with density of states, 2 runs (13 atoms, 7×7×7 k-mesh, 14×14×14 k-mesh for the density of states): 99 s to 1.8 min each on 16 vCPUs (Intel Xeon).", "Of these, the runs added for the analysis of the shells (methods run: r²SCAN) used 29 vCPU-minutes.", "Of these, the runs added for the analysis of the Fermi level (methods run: r²SCAN) used 26 vCPU-minutes.", "A calculation may also rest on runs that weren't added for it."]}}